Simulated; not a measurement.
{"formula": "SrCr2O4", "space_group": "Pmmn", "property": "relaxed structure and formation energy", "method": {"name": "r²SCAN+U (U = 1 eV on Cr)", "program": "dft", "known_error": "On oxides and halides with a U in our tests, it missed measured formation enthalpies by 0.03 eV per atom and volumes by 1% on average. Its competing phases and elements may have used any of our builds. Put on one zero, their energies agreed within 0.13 meV per atom in nine of ten, but about one magnetic run in fifty ended in another state."}, "notes": ["A learned potential took the relaxation's first steps, and DFT finished it. No distortion of lower symmetry was looked for, except any that an order of spins or orbitals brings, so the crystal may be unstable against one.", "The hull is built from a list of measured and predicted phases of these elements, in the same method. Most of those were relaxed by a learned potential and then loosely by DFT, which in a few left the potential's cell as it was.", "The energies of the metals with a U, and of O₂, F₂ and Cl₂, each have a shift that is fitted to measured formation enthalpies.", "A label such as Sr1 counts that element's sites, in the structure's order.", "The formation energy is relative to fcc Sr (ferromagnetic in r²SCAN, unlike the real metal; the moments lower that metal by about 8 meV per Sr atom), Cr's fitted energy and O₂'s fitted energy.", "In our tests on oxides, the gap in r²SCAN with a U missed measured ones by 0.5 eV on average, and was about as often too wide as too narrow.", "r²SCAN+U can choose the wrong magnetic order, or give one to a crystal that really has none."], "caution": "Some of these results are doubtful; see the notes after them.", "values": {"formation_energy_eV_per_atom": -2.66, "energy_above_hull_meV_per_atom": 0, "band_gap_eV": 3.2, "gap_is_direct": false, "least_direct_gap_eV": 3.25, "density_g_per_cm3": 4.83, "volume_Å3_per_atom": 12.55, "magnetic_order": "antiferromagnetic", "kind_of_order_is_decided_in_this_method": true, "net_moment_μB_per_formula_unit": 0.0, "dimensions_of_bonding": 3, "is_polar": false, "nearest_neighbours_Å": {"Cr–O": 1.96, "Sr–O": 2.41}, "neighbours": {"Sr1 and Sr2": "6 O at 2.41 to 2.57 Å [distorted SrO₆ trigonal prism]", "Cr1 and Cr2": "6 O at 1.96 to 2.05 Å [CrO₆ octahedron, angles 84 to 97°]", "O1 and O2": "3 Cr at 1.96 to 2.00 Å and 1 Sr at 2.41 to 2.42 Å", "O3": "3 Cr (1 at 2.00, 1 at 2.03 and 1 at 2.05 Å) and 2 Sr at 2.55 and 2.57 Å"}, "shortest_distances_of_other_pairs_Å": {"Cr–Cr": 2.94, "Sr–Cr": 3.0, "Sr–Sr": 3.6}, "lowest_mixture_of_other_formulas": [{"formula": "Sr3Cr2O6", "space_group": "R-3c", "share_of_atoms": 0.524, "formation_energy_eV_per_atom": -2.798, "structure_is_from": "our own calculations"}, {"formula": "Cr2O3", "space_group": "R-3c", "share_of_atoms": 0.476, "formation_energy_eV_per_atom": -2.375, "structure_is_from": "the Materials Project"}], "energy_above_that_mixture_meV_per_atom": -63}, "measured": ["Measured at an unlisted temperature: a = 5.881 Å, b = 11.643 Å and c = 5.115 Å (Pausch and Müller-Buschbaum, Zeitschrift für anorganische und allgemeine Chemie, 1974; COD 2002205). The relaxed volume is 0.4% larger. In the measured cell, the relaxed fractional coordinates put every atom within 0.02 Å of its measured place.", "Measured: volume 12.51 Å³/atom (diffraction)."], "structure": {"origin_choice": 2, "cell": {"a": 5.88, "b": 11.648, "c": 5.133}, "sites": [["Sr", "2a", 0.25, 0.25, 0.1387], ["Sr", "2b", 0.25, 0.75, 0.4557], ["Cr", "4c", 0, 0, 0], ["Cr", "4e", 0.25, 0.0068, 0.5036], ["O", "4e", 0.25, 0.0915, 0.8346], ["O", "4e", 0.25, 0.5849, 0.1731], ["O", "8g", 0.003, 0.594, 0.6662]], "relaxed_in": "r²SCAN+U (U = 1 eV on Cr)", "before_relaxation": {"source": "a measured one from the Crystallography Open Database", "space_group": "Pmmn", "origin_choice": 2, "cell": {"a": 5.881, "b": 11.643, "c": 5.115}, "sites": [["Sr", "2a", 0.25, 0.25, 0.1401], ["Sr", "2b", 0.25, 0.75, 0.4523], ["Cr", "4c", 0, 0, 0], ["Cr", "4e", 0.25, 0.007, 0.5049], ["O", "4e", 0.25, 0.09, 0.834], ["O", "4e", 0.25, 0.585, 0.17], ["O", "8g", 0.002, 0.595, 0.667]]}}, "notes_on_the_results": {"notes": ["Through its 6 O, Sr1 shares edges with 2 Sr and 6 Cr, and corners with 6 Cr. Through its 6 O, Sr2 shares faces with 2 Cr, edges with 2 Sr, and corners with 12 Cr. Through its 6 O, Cr1 shares edges with 2 Sr and 6 Cr, and corners with 4 Sr. Through its 6 O, Cr2 shares a face with 1 Sr, edges with 1 Sr and 6 Cr, and corners with 5 Sr.", "Another structure of this formula, one built by analogy with a form of CaCr₂O₄, in space group Pnma, lies 41 meV per atom above the crystal.", "The relaxed crystal is itself among the listed phases, one from the Materials Project, and the Materials Project or the COD lists a sample in its space group.", "In its magnetic order, a distortion shifts atoms by up to 0.04 Å, which is averaged out in the structure that is given.", "Occupations of the d shells' natural orbitals, out of 1 for each spin, with U = 1 eV on Cr: Cr1, majority 0.98 × 3, 0.32, 0.30 and minority 0.25, 0.24, 0.10, 0.09 × 2; Cr2, majority 0.98 × 3, 0.32, 0.31 and minority 0.25, 0.23, 0.10 × 2, 0.09.", "The band gap is indirect, from the zone-boundary point k = (0.5, 0, 0) to the zone-boundary point k = (0, 0, 0.5). The least direct gap lies at a point near k = (0.5, 0, 0.18). Here k is in the reciprocal axes of the conventional cell."]}, "run_times": {"relaxation_and_ground_state": ["The learned potential PET-OMat, first guess at the structure, which DFT may not use (28 atoms): 10 s on 4 vCPUs (AMD EPYC).", "r²SCAN+U single point, 25 runs (28 atoms): from 16 s (24 k-points, light settings) to 55 s (24 k-points, spin-polarised, light settings) on 4 vCPUs, summing to 13 min.", "r²SCAN+U single point, 30 runs (spin-polarised): from 8 s (28 atoms, 24 k-points, light settings) to 2.4 min (28 atoms, 120 k-points) on 16 vCPUs, summing to 11 min.", "r²SCAN+U relaxation, 7 runs (spin-polarised, 5 steps): from 14 s to 30 s (both of those: 28 atoms, 24 k-points) on 16 vCPUs (AMD EPYC), summing to 2.7 min.", "r²SCAN+U single point with band energies, 3 runs (28 atoms, 120 k-points, spin-polarised): from 43 s (bands at 10 k-points) to 2.0 min (bands at 77 k-points) on 16 vCPUs (AMD EPYC), summing to 3.9 min.", "Together these used 5.5 vCPU-hours."]}}